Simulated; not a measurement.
{"formula": "C16H10ClN3O2Zn", "space_group": "P2_1/m", "property": "spin–orbit splittings at the band edges", "method": {"name": "r²SCAN with spin–orbit coupling", "program": "dft", "known_error": "In our tests on 11 semiconductors with no atom heavier than tellurium, r²SCAN's split-off energies were typically 5% under the measured ones (in Carrier and Wei, arXiv:cond-mat/0403409), while its gaps are usually too narrow, and its spin splittings have had only one test against measurement (Sakano et al., arXiv:1205.3005)."}, "notes": ["The bands, and so the gap, were made self-consistent with spin–orbit coupling, with no atom moved.", "The crystal has an inversion, which with time reversal keeps every level twofold, so no band's spins are split.", "Coordinates of k are in the reciprocal axes of the conventional cell.", "The remaining notes are on the crystal's structure and ground state.", "The gap in r²SCAN+rVV10 is typically 20 to 30% too narrow, by our tests."], "values": {"r²SCAN_gap_without_the_coupling_eV": 2.71, "r²SCAN_gap_with_the_coupling_eV": 2.71, "valence_top_at": "zone-boundary point k = (0.5, 0, −0.5)", "conduction_bottom_at": "zone-boundary point k = (0.5, 0, 0)", "valence_spin_splitting_meV": 0, "valence_spin_splitting_coefficient_α_eV_Å": 0, "conduction_spin_splitting_meV": 0, "conduction_spin_splitting_coefficient_α_eV_Å": 0}, "structure": {"cell": {"a": 6.27, "b": 13.008, "c": 8.235, "beta": 102.86}, "sites": [["Zn", "2e", 0.2099, 0.25, 0.2537], ["C", "2e", 0.4534, 0.25, 0.0459], ["C", "2e", 0.6283, 0.25, 0.9487], ["C", "4f", 0.0173, 0.567, 0.2294], ["C", "4f", 0.1099, 0.029, 0.2172], ["C", "4f", 0.1167, 0.6612, 0.1786], ["C", "4f", 0.1491, 0.6106, 0.6701], ["C", "4f", 0.1708, 0.0717, 0.7062], ["C", "4f", 0.2535, 0.5183, 0.6557], ["C", "4f", 0.2865, 0.6579, 0.0939], ["O", "4f", 0.384, 0.1657, 0.0888], ["N", "2e", 0.9656, 0.25, 0.7812], ["N", "4f", 0.029, 0.1167, 0.2655], ["H", "4f", 0.2118, 0.6806, 0.6279], ["H", "4f", 0.2469, 0.1451, 0.6937], ["H", "4f", 0.2543, 0.0383, 0.1678], ["H", "4f", 0.3513, 0.5865, 0.0576], ["H", "4f", 0.398, 0.5186, 0.6041], ["Cl", "2e", 0.4614, 0.25, 0.4959]], "relaxed_in": "r²SCAN+rVV10", "starting_structure": "a measured one from the Crystallography Open Database"}, "ground_state": {"method": "r²SCAN+rVV10", "program": "dft", "energy_above_hull_meV_per_atom": 216, "magnetic_order": "none"}, "notes_on_the_results": {"notes": ["Without the coupling, neither edge is a threefold level that lies clear of the other bands, so no split-off energy is given.", "The remaining notes are on the crystal's structure and ground state.", "Its volume ends 5% smaller than in the measured structure from which it began. The calculation leaves out thermal and zero-point expansion."]}, "run_times": {"this_property": ["r²SCAN single point, 2 runs (66 atoms): 10 s (20 k-points) and 19 s (60 k-points) on 16 vCPUs (AMD EPYC).", "r²SCAN single point with band energies, 3 runs (66 atoms, 20 k-points): from 15 s (bands at 20 k-points) to 29 s (bands at 70 k-points) on 16 vCPUs (AMD EPYC), summing to 68 s.", "r²SCAN+SOC single point with band energies (66 atoms, 20 k-points, with a search for the band edges over many further k-points): 37 s on 16 vCPUs (AMD EPYC).", "Together these used 36 vCPU-minutes."]}}